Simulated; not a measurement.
{"formula": "Ni2HfGa", "space_group": "P6_3/mmc", "property": "relaxed structure and formation energy", "method": {"name": "r²SCAN", "program": "dft", "known_error": "On alloys and other crystals with few anions or none in our tests, it missed measured formation enthalpies by 0.05 eV per atom and volumes by 1.5% on average. Its competing phases and elements may have used any of our builds. Put on one zero, their energies agreed within 0.13 meV per atom in nine of ten, but about one magnetic run in fifty ended in another state."}, "notes": ["A learned potential took the relaxation's first steps, and DFT finished it. No distortion of lower symmetry was looked for, except any that an order of spins or orbitals brings, so the crystal may be unstable against one.", "The values with spin–orbit coupling rest on a further run, with no atom moved. All the others leave it out.", "The hull is built from a list of measured and predicted phases of these elements, in the same method. Most of those were relaxed by a learned potential and then loosely by DFT, which in a few left the potential's cell as it was.", "In our tests the cohesive energies of 22 transition metals missed by 0.4 eV per atom on average, and a compound carries its elements' errors in proportion.", "The states at the Fermi level are averaged over about 0.1 eV.", "The formation energy is relative to ferromagnetic fcc Ni, hcp Hf and α-Ga."], "values": {"formation_energy_eV_per_atom": -0.61, "energy_above_hull_meV_per_atom": 0, "cohesive_energy_eV_per_atom": 5.24, "band_gap_eV": 0.0, "states_at_fermi_level_per_eV_per_atom": 0.56, "unenhanced_sommerfeld_coefficient_mJ_per_K2_per_mol_of_atoms": 1.32, "density_g_per_cm3": 10.75, "volume_Å3_per_atom": 14.12, "magnetic_order": "none", "formation_energy_with_spin_orbit_eV_per_atom": -0.612, "band_gap_with_spin_orbit_eV": 0.0, "states_at_fermi_level_with_spin_orbit_per_eV_per_atom": 0.57, "dimensions_of_bonding": 3, "is_polar": false, "nearest_neighbours_Å": {"Ni–Ga": 2.43, "Ni–Hf": 2.68}, "neighbours": {"Ni": "3 Ga at 2.43 Å, 4 Ni (1 at 2.63 and 3 at 2.70 Å) and 4 Hf at 2.68 Å", "Hf": "8 Ni at 2.68 Å and 6 Ga at 3.07 Å", "Ga": "6 Ni at 2.43 Å and 6 Hf at 3.07 Å"}, "shortest_distances_of_other_pairs_Å": {"Ga–Ga": 4.0}, "lowest_mixture_of_other_formulas": [{"formula": "Hf6Ni16Ga7", "space_group": "Fm-3m", "share_of_atoms": 0.604, "formation_energy_eV_per_atom": -0.556, "structure_is_by_analogy": true}, {"formula": "HfNiGa", "space_group": "P-62m", "share_of_atoms": 0.312, "formation_energy_eV_per_atom": -0.672, "structure_is_from": "the Materials Project"}, {"formula": "HfNi3", "space_group": "R-3m", "share_of_atoms": 0.083, "formation_energy_eV_per_atom": -0.498, "structure_is_from": "the Materials Project"}], "energy_above_that_mixture_meV_per_atom": -23}, "measured": ["Measured on HfGaNi2 (Fm-3m): volume 13.81 Å³/atom (diffraction)."], "structure": {"cell": {"a": 4.038, "c": 7.996}, "sites": [["Ni", "4f", "1/3", "2/3", 0.5853], ["Hf", "2c", "1/3", "2/3", 0.25], ["Ga", "2a", 0, 0, 0]], "relaxed_in": "r²SCAN", "before_relaxation": {"source": "a calculated one from the Alexandria database", "space_group": "P6_3/mmc", "cell": {"a": 4.083, "c": 8.034}, "sites": [["Ni", "4f", "1/3", "2/3", 0.5866], ["Hf", "2c", "1/3", "2/3", 0.25], ["Ga", "2a", 0, 0, 0]]}}, "notes_on_the_results": {"notes": ["Another structure of this formula, a measured one (COD 1523077) in space group Fm-3m, lies 56 meV per atom above the crystal.", "The relaxed crystal is itself among the listed phases, one from Alexandria.", "No lower state came from starting with parallel spins."]}, "run_times": {"relaxation_and_ground_state": ["The learned potential PET-OMat, first guess at the structure, which DFT may not use (8 atoms): 11 s on 4 vCPUs (AMD EPYC).", "r²SCAN single point, 5 runs (8 atoms): from 10 s (405 k-points, light settings) to 17 s (1,008 k-points) on 4 vCPUs (AMD EPYC), summing to 70 s.", "r²SCAN relaxation (8 atoms, 405 k-points, 6 steps): 18 s on 4 vCPUs (AMD EPYC).", "r²SCAN single point with band energies (8 atoms, 500 k-points, bands at 168 k-points): 25 s on 4 vCPUs (AMD EPYC).", "r²SCAN single point with density of states (8 atoms, 196 k-points, 1,568-point k-mesh for the density of states): 17 s on 4 vCPUs (AMD EPYC).", "r²SCAN+SOC single point with density of states (8 atoms, 196 k-points, 1,568-point k-mesh for the density of states): 22 s on 16 vCPUs (AMD EPYC).", "Together these used 15 vCPU-minutes."]}}